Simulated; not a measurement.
{"formula": "BaRu4Ge4", "space_group": "I4/m", "property": "optical response and colour of a metal", "method": {"name": "r²SCAN", "program": "dft", "known_error": "In our tests on 21 metals, its reflectance near 633 nm missed the measured one by 4 percentage points in the median, but by 19 to 28 in copper, TiN and AuAl₂, and in an earlier test by 38 in VN."}, "notes": ["The spectrum is that of independent particles, without local fields or spin–orbit coupling. The free electrons' damping isn't calculated, but taken as 0.1 eV. The transitions between bands are smeared by 0.1 eV, and their lifetimes, which would smooth peaks and dips, are left out.", "A reflectance is a flat surface's at normal incidence, and the colour is that of its mirror reflection in daylight. They and ε are means over polarisations. The film is free-standing and has that mean ε, and the sunlight is AM1.5G. The sphere is far smaller than the wavelength, and a value for a range is a mean over photon energy.", "The lowest plasmon is taken as the first energy at which ε₁ rises through zero with an ε₂ under 2, or under 5 if that zero is sharp. The strongest peak of energy loss can lie far higher. Over 8 eV ε₁ often grazes zero, so the plasmon can be many eV wide, and another zero could have counted. Its energy hasn't been tested against measurement."], "values": {"unscreened_plasma_energy_of_free_electrons_eV": 3.39, "polarisation_of_plasmon_and_onset": "none, as they are those of the mean ε", "lowest_plasmon_eV": 13.78, "interband_onset_eV": null, "reflectance_percent": {"450 nm": 46, "550 nm": 47, "633 nm": 51, "650 nm": 52}, "permittivity_at_633_nm": {"ε1": 4.8, "ε2": 19}, "interband_ε2": {"0.5 eV": 34, "0.75 eV": 40, "1 eV": 34, "1.25 eV": 19, "1.5 eV": 20, "2 eV": 18, "3 eV": 16, "5 eV": 8.2}, "colour_CIELAB": {"L*": 75, "a*": 3, "b*": 1, "C*": 3}, "sunlight_absorbed_by_an_opaque_piece_percent": 47, "daylight_through_a_10_nm_film_percent": 26, "width_of_hyperbolic_range_eV": 0.0, "absorption_of_a_small_sphere_in_water_um2_per_um3": {"400 to 700 nm": 14, "700 to 1350 nm": 4.6}, "mean_interband_ε2_from_800_to_2500_nm": 30}, "structure": {"cell": {"a": 8.675, "c": 4.398}, "sites": [["Ba", "2a", 0, 0, 0], ["Ru", "8h", 0.1183, 0.4007, 0], ["Ge", "8h", 0.2187, 0.6607, 0]], "relaxed_in": "r²SCAN", "starting_structure": "a calculated one from the Alexandria database"}, "ground_state": {"method": "r²SCAN", "program": "dft", "energy_above_hull_meV_per_atom": 78, "magnetic_order": "none"}, "notes_on_the_results": {"notes": ["The free electrons' plasma energy is 3.39 eV (3.3 across c and 3.5 along c). The mean ε₁ first rises through zero at 0.54 eV, but with an ε₂ of 41 that is too damped to count as a plasmon. The lowest zero that is sharp, or has little loss, is the plasmon at 13.78 eV.", "Up to 8 eV, the mean ε₂ of the transitions between bands has a local peak of 44 at 0.8 eV. It is already over 1 at 0.3 eV, the lowest energy that is looked at, so no onset is given. A clear window, in which it stays under 1 just above the plasmon, is looked for only where the plasmon lies under 5 eV.", "At 633 nm, by axis, ε is 8.9 + 22i across c and −3.3 + 11i along c.", "The absorption of a small sphere of it in water has no strong, clear peak between 0.5 and 5 eV, but rises to 55 μm² per μm³ by 5 eV. The sphere's plasmon needs ε₁ near −3.5 and a small ε₂.", "From 4.11 eV to 5.69 eV, ε₁ is negative for one polarisation and positive for another, and that is the widest of several such stretches. But to count as hyperbolic it has to be larger in size than ε₂ in both, and no such range is 0.05 eV wide. Within that stretch it comes nearest at 4.49 eV, where ε is −1.7 + 8.0i across c and 1.6 + 7.5i along c."]}, "run_times": {"this_property": ["r²SCAN single point with independent-particle optics (9 atoms, 375 k-points, 140 bands, k·p interpolation between the k-points): 2.1 min on 4 vCPUs (Intel Xeon)."]}}